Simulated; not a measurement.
{"formula": "C38H36", "space_group": "P-1", "property": "band gap", "method": {"name": "HSE06, without phonons or spin–orbit coupling, but for the values that name the coupling", "program": "dft", "known_error": ""}, "notes": ["Coordinates of k are in the reciprocal axes of the conventional cell."], "structure": {"cell": {"a": 6.138, "b": 7.636, "c": 15.049, "alpha": 93.8, "beta": 96.67, "gamma": 107.08}, "sites": [["C", "2i", 0.0016, 0.4523, 0.2549], ["C", "2i", 0.0158, 0.7904, 0.6159], ["C", "2i", 0.0832, 0.9361, 0.1501], ["C", "2i", 0.0903, 0.8318, 0.0721], ["C", "2i", 0.107, 0.1956, 0.3127], ["C", "2i", 0.1243, 0.5356, 0.6744], ["C", "2i", 0.1135, 0.3201, 0.2477], ["C", "2i", 0.1294, 0.6584, 0.6096], ["C", "2i", 0.2535, 0.3957, 0.6723], ["C", "2i", 0.2375, 0.0618, 0.31], ["C", "2i", 0.2517, 0.962, 0.2254], ["C", "2i", 0.2628, 0.7486, 0.0659], ["C", "2i", 0.2683, 0.6351, 0.9814], ["C", "2i", 0.3428, 0.0311, 0.3883], ["C", "2i", 0.398, 0.4014, 0.5966], ["C", "2i", 0.4282, 0.8812, 0.2186], ["C", "2i", 0.4325, 0.7765, 0.1404], ["C", "2i", 0.4405, 0.7404, 0.9235], ["C", "2i", 0.444, 0.0096, 0.4621], ["H", "2i", 0.0118, 0.5496, 0.2049], ["H", "2i", 0.0245, 0.8862, 0.5653], ["H", "2i", 0.042, 0.1871, 0.9853], ["H", "2i", 0.0566, 0.005, 0.8462], ["H", "2i", 0.1298, 0.2579, 0.6704], ["H", "2i", 0.0967, 0.5886, 0.942], ["H", "2i", 0.2119, 0.3152, 0.1926], ["H", "2i", 0.2249, 0.6533, 0.5538], ["H", "2i", 0.2912, 0.3666, 0.5309], ["H", "2i", 0.311, 0.511, 0.999], ["H", "2i", 0.3653, 0.4171, 0.737], ["H", "2i", 0.3965, 0.8609, 0.9019], ["H", "2i", 0.3859, 0.2108, 0.0391], ["H", "2i", 0.4421, 0.6535, 0.8631], ["H", "2i", 0.4295, 0.2849, 0.8634], ["H", "2i", 0.4379, 0.0975, 0.7245], ["H", "2i", 0.4961, 0.3037, 0.6035], ["H", "2i", 0.479, 0.4621, 0.4026]], "relaxed_in": "r²SCAN+rVV10", "starting_structure": "a measured one from the Crystallography Open Database"}, "values": {"band_gap_eV": 1.7, "gap_type": "indirect", "valence_top_at": "zone-boundary point k = (0, 0.5, −0.5)", "conduction_bottom_at": "zone-boundary point k = (0.5, 0, 0)", "least_direct_gap_eV": 1.89, "least_direct_gap_at": "zone-boundary point k = (−0.5, 0.5, 0.5)", "band_gap_with_spin_orbit_eV": 1.7}, "ground_state": {"method": "r²SCAN+rVV10", "program": "dft", "energy_above_hull_meV_per_atom": 170, "band_gap_eV": 1.3, "magnetic_order": "none"}, "notes_on_the_results": {"notes": ["Spin–orbit coupling doesn't change the gap in r²SCAN on this structure, and so is taken not to change HSE06's."]}, "run_times": {"this_property": ["HSE06 single point with band energies (74 atoms, 18 k-points, bands at 8 k-points): 31 s on 32 vCPUs (AMD EPYC).", "r²SCAN single point, 2 runs (74 atoms): 4 s (18 k-points) and 12 s (60 k-points) on 16 vCPUs (AMD EPYC).", "r²SCAN single point with band energies, 2 runs (74 atoms, 18 k-points): 22 s (bands at 96 k-points) and 37 s (bands at 83 k-points) on 16 vCPUs.", "r²SCAN+SOC single point with band energies (74 atoms, 18 k-points, with a search for the band edges over many further k-points): 2.5 min on 16 vCPUs (Intel Xeon).", "Together these used 77 vCPU-minutes.", "Of these, the runs added for a study of the band edges with spin–orbit coupling (methods run: r²SCAN, r²SCAN+SOC) used 61 vCPU-minutes.", "A calculation may also rest on runs that weren't added for it."]}}